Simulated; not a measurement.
{"formula": "SrHfS3", "space_group": "Pmc2_1", "property": "band gap", "method": {"name": "HSE06, without phonons or spin–orbit coupling, but for the values that name the coupling", "program": "dft", "known_error": "In our tests on 150 semiconductors to which it gave 1 to 4 eV, HSE06 missed the measured gap by 0.3 eV on average, and was up to about 1 eV too narrow in ionic ones."}, "notes": ["The change that spin–orbit coupling makes to the gap is from HSE06 made self-consistent with it.", "In our tests on 16 gaps under 4 eV, HSE06 with the coupling was 0.2 eV narrower than measured on average, and it can be 1 eV narrower in an ionic crystal.", "Coordinates of k are in the reciprocal axes of the conventional cell."], "caution": "The crystal's structure or ground state is in some doubt; see the notes after the results.", "values": {"band_gap_eV": 1.72, "gap_type": "direct", "valence_top_at": "Γ", "conduction_bottom_at": "Γ", "least_direct_gap_eV": 1.72, "band_gap_with_spin_orbit_eV": 1.59, "least_direct_gap_with_spin_orbit_eV": 1.59}, "structure": {"cell": {"a": 5.057, "b": 6.828, "c": 6.828}, "sites": [["Sr", "2a", 0, 0.2334, 0], ["Hf", "2b", 0.5, 0.2523, 0.4835], ["S", "2a", 0, 0.2467, 0.4805], ["S", "2b", 0.5, 0.0692, 0.8014], ["S", "2b", 0.5, 0.4278, 0.1601]], "relaxed_in": "r²SCAN", "starting_structure": "a calculated one from the Alexandria database"}, "ground_state": {"method": "r²SCAN", "program": "dft", "energy_above_hull_meV_per_atom": 62, "band_gap_eV": 1.24, "band_gap_with_spin_orbit_eV": 1.11, "magnetic_order": "none"}, "notes_on_the_results": {"notes": ["The valence bands are as high at the zone-boundary point k = (0.5, 0, 0), to within 0.01 eV.", "The remaining notes are on the crystal's structure and ground state.", "The crystal lies 62 meV per atom above another structure of this formula, one from OQMD in space group Pnma."]}, "run_times": {"this_property": ["HSE06 single point with band energies (10 atoms, 64 k-points, bands at 2 k-points): 20 s on 16 vCPUs (AMD EPYC).", "HSE06 single point (10 atoms, 16 k-points): 20 s on 16 vCPUs (Intel Xeon).", "HSE06+SOC single point (10 atoms, 16 k-points): 65 s on 16 vCPUs (Intel Xeon).", "Together these used 28 vCPU-minutes."]}}